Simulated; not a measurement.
{"formula": "K2BaS12O12", "space_group": "P2/c", "property": "Bader charges", "method": {"name": "r²SCAN, with Bader's analysis of the density", "program": "our DFT code", "known_error": "In our tests on over 100 crystals, our DFT code's and VASP's mean charges of an element differed by 0.01 e in the median, and by about 0.3 e at most, in perchlorates, where our DFT code's match a calculation with all the electrons."}, "notes": ["Sites are numbered by element in the order of the structure's list, and are given only where an element's atoms differ by 0.05 e or more.", "A Bader charge is not an oxidation state: in a salt it's usually smaller, and in an alloy it also counts how the atoms share the space.", "Our own script averages the atoms' charges, and gives any maximum of the density on a bond between two like atoms of a non-metal or metalloid to those atoms.", "The remaining notes are on the crystal's structure and ground state.", "The gap in r²SCAN is typically 20 to 30% too narrow, by our tests."], "values": {"mean_charges_e": {"K": 0.91, "Ba": 1.75, "S": 1.1, "O": -1.39}, "charges_of_unlike_sites_e": {"S1": 0.01, "S2": 0.01, "S3": -0.1, "S4": 3.35, "S5": -0.07, "S6": 3.37}, "mean_basin_volumes_Å3": {"K": 21.6, "Ba": 23.2, "S": 20.7, "O": 17.8}}, "structure": {"cell": {"a": 11.689, "b": 10.979, "c": 9.188, "beta": 111.74}, "sites": [["K", "2a", 0, 0, 0], ["K", "2f", 0.5, 0.445, 0.25], ["Ba", "2f", 0.5, 0.0146, 0.25], ["S", "4g", 0.1021, 0.3458, 0.9554], ["S", "4g", 0.154, 0.4171, 0.1792], ["S", "4g", 0.1701, 0.2849, 0.3411], ["S", "4g", 0.2481, 0.1047, 0.9264], ["S", "4g", 0.2532, 0.2987, 0.9074], ["S", "4g", 0.3665, 0.273, 0.4597], ["O", "4g", 0.1392, 0.0635, 0.7985], ["O", "4g", 0.2449, 0.0767, 0.08], ["O", "4g", 0.3662, 0.0713, 0.9159], ["O", "4g", 0.3737, 0.188, 0.5841], ["O", "4g", 0.407, 0.3965, 0.5103], ["O", "4g", 0.4176, 0.2283, 0.3468]], "relaxed_in": "r²SCAN", "starting_structure": "a measured one from the Crystallography Open Database"}, "ground_state": {"method": "r²SCAN", "program": "our DFT code", "energy_above_hull_meV_per_atom": 47, "magnetic_order": "none"}, "notes_on_the_results": {"notes": ["The basins leave out 3% of the cell, where the density is under 0.001 electrons per bohr³."]}, "run_times": {"this_property": ["Our DFT code, r²SCAN single point with Bader charges (54 atoms, 40 k-points): 46 s on 16 vCPUs (AMD EPYC)."]}}